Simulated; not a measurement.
{"formula": "Ta2Ir2Au", "space_group": "P4/mbm", "property": "plasma frequency and Fermi velocity", "method": {"name": "r²SCAN", "program": "The DFT code and BoltzTraP2 26.3.1", "known_error": "In our tests on 28 metals, its plasma frequencies missed the measured ones by 13% in the median and were mostly too high, most of all in the magnets Fe and FeSn, at 1.7 and 2.6 times the measured."}, "notes": ["BoltzTraP2 interpolated the bands from 138 irreducible k-points. The sums over the Fermi surface are at 300 K, without spin–orbit coupling. The plasma frequency is Drude's, unscreened. All electrons are taken to have one mean free path λ, which isn't calculated. Correlations that make electrons heavier are left out."], "values": {"plasma_frequency_eV": 4.35, "rms_fermi_velocity_1e5_m_per_s": 4.72, "resistivity_times_mean_free_path_1e-16_ohm_m2": 13.5, "lowest_plasma_frequency_eV": 4.1, "highest_plasma_frequency_eV": 4.8, "resistivity_times_mean_free_path_along_best_axis_1e-16_ohm_m2": 9.77, "resistivity_times_mean_free_path_along_worst_axis_1e-16_ohm_m2": 16.7}, "structure": {"cell": {"a": 7.604, "c": 2.921}, "sites": [["Ta", "4g", 0.1627, 0.6627, 0], ["Ir", "4h", 0.3672, 0.8672, 0.5], ["Au", "2b", 0, 0, 0.5]], "relaxed_in": "r²SCAN", "starting_structure": "a calculated one from the Alexandria database"}, "ground_state": {"method": "r²SCAN", "program": "dft", "energy_above_hull_meV_per_atom": 55, "magnetic_order": "none"}, "notes_on_the_results": {"notes": ["The plasma frequency is 4.10 eV in the ab plane and 4.80 along c, with a root mean square of 4.35. On their own k-mesh, these sums have 0.55 states per eV and atom at the Fermi level.", "The resistivity times λ is 16.7 × 10⁻¹⁶ Ω m² in the ab plane and 9.77 along c, with a harmonic mean of 13.5."]}, "run_times": {"this_property": ["r²SCAN single point with band energies (10 atoms, 252 k-points, bands at 60 k-points): 25 s on 4 vCPUs (Intel Xeon).", "r²SCAN single point with band energies, 2 runs (10 atoms, 252 k-points): 10 s (bands at 320 k-points) and 11 s (bands at 138 k-points) on 16 vCPUs.", "BoltzTraP2, band interpolation and Boltzmann transport, 2 runs (10 atoms, 8 bands): 8 s (138 irreducible k-points) and 9 s (60 irreducible k-points) on 4 vCPUs (Intel Xeon).", "Together these used 8.4 vCPU-minutes."]}}